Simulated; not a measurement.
{"formula": "Sr2InGa3", "space_group": "Cm", "property": "relaxed structure and formation energy", "method": {"name": "r²SCAN", "program": "dft", "known_error": "On alloys and other crystals with few anions or none in our tests, it missed measured formation enthalpies by 0.05 eV per atom and volumes by 1.5% on average. Its competing phases and elements may have used any of our builds. Put on one zero, their energies agreed within 0.13 meV per atom in nine of ten, but about one magnetic run in fifty ended in another state."}, "notes": ["A learned potential took the relaxation's first steps, and DFT finished it. No distortion of lower symmetry was looked for, except any that an order of spins or orbitals brings, so the crystal may be unstable against one.", "The hull is built from a list of measured and predicted phases of these elements, in the same method. Most of those were relaxed by a learned potential and then loosely by DFT, which in a few left the potential's cell as it was.", "The states at the Fermi level are averaged over about 0.1 eV.", "A label such as Sr1 counts that element's sites, in the structure's order.", "The formation energy is relative to fcc Sr (ferromagnetic in r²SCAN, unlike the real metal; the moments lower that metal by about 8 meV per Sr atom), tetragonal In and α-Ga.", "Our list of phases has no other structure of this formula, so none was compared."], "values": {"formation_energy_eV_per_atom": -0.546, "energy_above_hull_meV_per_atom": 61, "cohesive_energy_eV_per_atom": 2.96, "band_gap_eV": 0.0, "states_at_fermi_level_per_eV_per_atom": 0.18, "unenhanced_sommerfeld_coefficient_mJ_per_K2_per_mol_of_atoms": 0.42, "density_g_per_cm3": 5.51, "volume_Å3_per_atom": 25.08, "magnetic_order": "none", "dimensions_of_bonding": 3, "is_polar": true, "nearest_neighbours_Å": {"Ga–Ga": 2.66, "In–Ga": 2.84, "Sr–Ga": 3.22, "Sr–In": 3.26}, "neighbours": {"Sr1": "9 Ga at 3.22 to 3.55 Å, 3 In (1 at 3.40 and 2 at 3.57 Å) and 4 Sr (1 at 3.99, 1 at 4.02 and 2 at 4.03 Å)", "Sr2": "3 In (2 at 3.26 and 1 at 3.38 Å), 9 Ga at 3.27 to 3.68 Å and 4 Sr (1 at 3.99, 1 at 4.02 and 2 at 4.03 Å)", "In": "4 Ga (2 at 2.84, 1 at 2.85 and 1 at 2.95 Å) and 6 Sr at 3.26 to 3.57 Å", "Ga1": "3 Ga (1 at 2.66 and 2 at 2.76 Å), 1 In at 2.95 Å and 6 Sr at 3.27 to 3.55 Å", "Ga2": "2 Ga at 2.66 and 2.80 Å, 2 In at 2.84 Å and 6 Sr at 3.22 to 3.56 Å", "Ga3": "3 Ga (2 at 2.76 and 1 at 2.80 Å), 1 In at 2.85 Å and 6 Sr at 3.26 to 3.68 Å"}, "lowest_mixture_of_other_formulas": [{"formula": "SrGa2", "space_group": "P6/mmm", "share_of_atoms": 0.75, "formation_energy_eV_per_atom": -0.602, "structure_is_from": "the Materials Project"}, {"formula": "SrIn2", "space_group": "P6_3/mmc", "share_of_atoms": 0.25, "formation_energy_eV_per_atom": -0.621, "structure_is_from": "the Materials Project"}], "energy_above_that_mixture_meV_per_atom": 61}, "structure": {"cell": {"a": 11.148, "b": 4.825, "c": 7.869, "beta": 134.68}, "sites": [["Sr", "2a", 0, 0, 0], ["Sr", "2a", 0.0928, 0, 0.5905], ["In", "2a", 0.3872, 0, 0.5725], ["Ga", "2a", 0.387, 0, 0.1975], ["Ga", "2a", 0.6984, 0, 0.3804], ["Ga", "2a", 0.7173, 0, 0.0438]], "relaxed_in": "r²SCAN", "before_relaxation": {"source": "a calculated one from the Alexandria database", "space_group": "Cm", "cell": {"a": 11.303, "b": 4.84, "c": 7.908, "beta": 134.34}, "sites": [["Sr", "2a", 0, 0, 0], ["Sr", "2a", 0.0934, 0, 0.5906], ["In", "2a", 0.3869, 0, 0.5738], ["Ga", "2a", 0.3855, 0, 0.1928], ["Ga", "2a", 0.6987, 0, 0.3834], ["Ga", "2a", 0.7176, 0, 0.042]]}}, "notes_on_the_results": {"notes": ["No moments survive from a start with parallel spins.", "Its electrons could fill whole bands, but these overlap the next by at least 0.94 eV."]}, "run_times": {"relaxation_and_ground_state": ["The learned potential PET-MAD, first guess at the structure, which DFT may not use (6 atoms): 13 s on 4 vCPUs (AMD EPYC).", "r²SCAN single point, 4 runs (6 atoms): from 12 s (60 k-points, spin-polarised) to 32 s (640 k-points) on 4 vCPUs (AMD EPYC), summing to 91 s.", "r²SCAN relaxation, 2 runs (6 atoms): 15 s (256 k-points, 6 steps) and 17 s (640 k-points, 4 steps) on 16 vCPUs (AMD EPYC).", "r²SCAN single point with band energies (6 atoms, 320 k-points, bands at 368 k-points): 20 s on 16 vCPUs (AMD EPYC).", "Together these used 21 vCPU-minutes."]}}